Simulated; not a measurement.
{"formula": "Cu2ZnSnS4", "space_group": "P-42m", "property": "lattice thermal conductivity", "of": {"temperature_K": 300}, "method": {"name": "the phonons' Boltzmann equation with three-phonon, four-phonon and isotope scattering, and wave-like tunnelling between branches, on forces from r²SCAN", "program": "The DFT code, phono3py 4.13 and FourPhonon 1.3, with our own scripts for the force constants", "known_error": "In our test of r²SCAN near 300 K on 44 crystals that are bonded in three dimensions, it lay typically 13% above single crystals' measured values and 50% above polycrystals', and one in ten was off by a factor of 2."}, "notes": ["The crystal is taken as perfectly ordered, and any mixing of its elements on one kind of site, as in a solid solution, would usually lower the conductivity, and greatly if their masses differ widely.", "The conductivity is a mean over directions, for the perfect lattice as it is at 0 K, whether or not that survives to this temperature.", "The force constants were fitted to the forces in 140 randomly displaced supercells, without the long-range forces of Born charges, for which the crystal's gap in r²SCAN is too narrow.", "The strongest bonds set the cubic forces' share, which says little of a loosely held atom.", "The carriers' medians are weighted by the heat that each mode carries, and that of the free path needn't be the product of the other two. These medians follow whichever modes still carry the heat, so more scattering can raise them.", "Branches are counted from the lowest at each wavevector.", "The phonons' mesh has 1,331 wavevectors, and a listed mode's share of the heat is that of all its equivalent wavevectors together. The modes nearest Γ also stand for the longer waves that the mesh misses, so their shares, and those of the lowest frequencies, depend on the mesh. The four-phonon rates are sampled at random, so the lifetime and share of a mode that is scattered mostly that way can be far off.", "Tunnelling between branches is in the conductivity, and is left out of the shares of the heat and of the medians.", "Wavevectors q are in the reciprocal axes of the conventional cell.", "The values leave out spin–orbit coupling.", "The remaining notes are on the crystal's structure and ground state.", "r²SCAN puts Cu's and Ag's filled d levels too high, so such a compound's gap is typically 0.6 to 1.1 eV too narrow, and can close."], "values": {"conductivity_W_per_m_K": 10, "conductivity_by_axis_W_per_m_K": {"a": 10, "b": 10, "c": 9.1}, "isotopically_pure_conductivity_W_per_m_K": 10, "conductivity_in_100_nm_grains_W_per_m_K": 4.2, "conductivity_by_axis_within_one_100_nm_grain_W_per_m_K": {"a": 4.5, "b": 4.5, "c": 3.8}, "frequency_below_which_heat_is_carried_in_100_nm_grains_cm-1": {"50%": 56, "90%": 110}, "percent_of_heat_by_the_lowest_three_branches_in_100_nm_grains": 69, "lattice_thermal_diffusivity_mm2_per_s": 5.2, "isochoric_heat_capacity_MJ_per_m3_K": 1.91, "heat_carriers": {"median_free_path_nm": 170, "median_speed_km_per_s": 2.6, "median_lifetime_ps": 69, "percent_of_heat_capacity_that_carries_half_the_heat": 0.58}, "frequency_below_which_heat_is_carried_cm-1": {"50%": 40, "90%": 84}, "percent_of_heat_by_frequency_cm-1": {"0 to 20": 14, "20 to 40": 33, "40 to 60": 31, "60 to 80": 10, "80 to 100": 5, "100 to 120": 4, "over 120": 3}, "percent_of_heat_by_branch": {"1": 35, "2": 29, "3": 22, "4": 1, "5": 2, "6": 2, "7 to 24": 10}, "modes_that_carry_the_most_heat": [{"branch": 3, "at": "q = (1/11, 0, 0)", "equivalent_wavevectors": 4, "frequency_cm-1": 26, "speed_km_per_s": 4.6, "lifetime_ps": 200, "percent_of_heat": 6.3}, {"branch": 3, "at": "q = (1/11, 0, 1/11)", "equivalent_wavevectors": 8, "frequency_cm-1": 41, "speed_km_per_s": 4.9, "lifetime_ps": 78, "percent_of_heat": 4.7}, {"branch": 2, "at": "q = (1/11, 0, 0)", "equivalent_wavevectors": 4, "frequency_cm-1": 18, "speed_km_per_s": 3.0, "lifetime_ps": 260, "percent_of_heat": 3.5}, {"branch": 1, "at": "q = (1/11, 0, 0)", "equivalent_wavevectors": 4, "frequency_cm-1": 17, "speed_km_per_s": 3.0, "lifetime_ps": 270, "percent_of_heat": 3.5}, {"branch": 1, "at": "q = (1/11, 0, 1/11)", "equivalent_wavevectors": 8, "frequency_cm-1": 16, "speed_km_per_s": 2.0, "lifetime_ps": 300, "percent_of_heat": 2.9}, {"branch": 2, "at": "q = (1/11, 0, 1/11)", "equivalent_wavevectors": 8, "frequency_cm-1": 24, "speed_km_per_s": 3.0, "lifetime_ps": 130, "percent_of_heat": 2.8}, {"branch": 3, "at": "q = (0, 0, 1/11)", "equivalent_wavevectors": 2, "frequency_cm-1": 26, "speed_km_per_s": 4.7, "lifetime_ps": 160, "percent_of_heat": 2.5}, {"branch": 3, "at": "q = (1/11, 1/11, 0)", "equivalent_wavevectors": 4, "frequency_cm-1": 41, "speed_km_per_s": 4.9, "lifetime_ps": 81, "percent_of_heat": 2.5}], "heat_capacity_weighted_anharmonic_linewidth_percent_of_frequency": 2.0, "cubic_forces_at_classical_thermal_displacements_percent_of_harmonic": 22, "four_phonon_percent_of_heat_carrying_phonons_scattering": 18, "tunnelling_percent_of_conductivity": 1}, "measured": ["Measured on Cu2ZnSnS4 (I-4): thermal conductivity 4.72 W/(m K) (300 K).", "Measured on Cu2ZnSnS4 (I-4): thermal conductivity 5.1 W/(m K) (single crystal, 295 K, 3-omega method)."], "structure": {"cell": {"a": 5.405, "c": 5.426}, "sites": [["Cu", "2e", 0.5, 0, 0], ["Zn", "1b", 0.5, 0.5, 0.5], ["Sn", "1c", 0, 0, 0.5], ["S", "4n", 0.2578, 0.2578, 0.2345]], "relaxed_in": "r²SCAN", "starting_structure": "a calculated one from the Open Quantum Materials Database"}, "ground_state": {"method": "r²SCAN", "program": "dft", "energy_above_hull_meV_per_atom": 6, "magnetic_order": "none"}, "notes_on_the_results": {"notes": ["The conductivity would be 23% higher without four-phonon scattering, and unchanged in the relaxation-time approximation.", "Our own correction for the longest sound waves, which phono3py's mesh samples poorly, gives 15% of the conductivity.", "The grains' walls are taken to scatter every phonon. The conductivity in grains includes 0.13 W/(m K) of tunnelling, which was calculated again with the walls' scattering added to the modes' widths. The values by axis within one grain include tunnelling.", "By the fitted force constants, the lowest optical mode at Γ is 70 cm⁻¹, moving the atoms mostly along c, with 87% of its kinetic energy on Cu and 13% on S; and the lowest mode of the waves that double the cell, at A, is 59 cm⁻¹, moving the atoms mostly perpendicular to c, with 77% of its kinetic energy on Cu and 23% on S. A mode can be low because its atoms are heavy, so these shares needn't show which atom is held most loosely.", "A separate calculation of its harmonic spectrum, by frozen waves, found no imaginary mode at its own wavevectors."]}, "run_times": {"this_property": ["Drawing of randomly displaced supercells: 1 s on 4 vCPUs (AMD EPYC).", "r²SCAN single point, 144 runs: from 10 s (24 atoms, 40 k-points) to 42 s (40 atoms, 40 k-points) on 16 vCPUs, summing to 44 min.", "phono3py and FourPhonon, phonon Boltzmann transport with three-phonon scattering and randomly sampled four-phonon processes, after a fit of force constants to given forces (8 atoms, 1,331 three-phonon q-points): 2.4 min on 16 vCPUs (AMD EPYC).", "Together these used 12 vCPU-hours."]}}